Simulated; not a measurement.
{"formula": "Ta2CrRh", "space_group": "P4/mmm", "property": "Bader charges", "method": {"name": "r²SCAN, with Bader's analysis of the density", "program": "our DFT code", "known_error": "In our tests on over 100 crystals, our DFT code's and VASP's mean charges of an element differed by 0.01 e in the median, and by about 0.3 e at most, in perchlorates, where our DFT code's match a calculation with all the electrons."}, "notes": ["A Bader charge is not an oxidation state: in a salt it's usually smaller, and in an alloy it also counts how the atoms share the space.", "Our own script averages the atoms' charges, and gives any maximum of the density on a bond between two like atoms of a non-metal or metalloid to those atoms.", "Electrons between the atoms, as in an electride, count as an atom's unless the density has a maximum there.", "The values leave out spin–orbit coupling.", "The remaining notes are on the crystal's structure and ground state.", "r²SCAN puts the magnetic metals Cr, Fe and Co too low in energy beside many of their compounds, so one that has been made can seem unstable, most of all where that element is among its competing phases."], "values": {"mean_charges_e": {"Ta": 0.75, "Cr": -0.22, "Rh": -1.29}, "mean_basin_volumes_Å3": {"Ta": 14.9, "Cr": 12.6, "Rh": 18.4}}, "structure": {"cell": {"a": 3.116, "c": 6.266}, "sites": [["Ta", "2g", 0, 0, 0.2354], ["Cr", "1c", 0.5, 0.5, 0], ["Rh", "1d", 0.5, 0.5, 0.5]], "relaxed_in": "r²SCAN", "starting_structure": "a calculated one from the Alexandria database"}, "ground_state": {"method": "r²SCAN", "program": "our DFT code", "energy_above_hull_meV_per_atom": 66, "magnetic_order": "none"}, "run_times": {"this_property": ["Our DFT code, r²SCAN single point with Bader charges (4 atoms, 3,388 k-points): 27 s on 4 vCPUs (AMD EPYC)."]}}